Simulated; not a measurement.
{"what": "Modifying a surface, as before an etch: added HBr, on bare wurtzite ZnO(10-10)", "coverage": "4 HBr molecules in the cell, which is 3.0 per nm², or 1/2 for each (1×1) cell of the unreconstructed face", "series": "The coverage changes, through 1, 2, 4, 6, 8 and 12 in the cell.", "method": "Plane-wave PAW DFT in our DFT code, with a smooth cutoff centred on 570 eV, a Γ-centred 2×2 mesh, a dipole correction, and Gaussian smearing of 0.02 eV, extrapolated to zero. Slabs and gases were relaxed in r²SCAN+rVV10. RPBE, rev-vdW-DF2 and HSE06 are single points on the r²SCAN+rVV10 structures and lattice, and of those only rev-vdW-DF2 has dispersion. The cell keeps the untreated lattice, so a modified layer can be strained. Energies have no zero-point, thermal or spin–orbit terms, and none is a barrier. Each slab's energy had a search for lower electronic states, spin-polarised ones included (a lighter one in HSE06). Each gas is the lowest of a few shapes, in each functional's own lowest spin, which needn't be the measured ground state.", "starting_surface": "Zn₆₄O₆₄, over 134.1 Å². The slab was cut from the bulk crystal, with 4 bilayers, of which the lowest 2 are held. Its back is bare and relaxed.", "search": "Basin hopping with short anneals, on the learned potentials PET-MAD-XS and PET-MAD-S (1.6), which have no spin, tried 14,369 structures, with the added atoms on the surface, in its bonds and beneath it. The lowest structures with other added elements were also tried here, first on a learned potential. The surface's own atoms could move, but none was added or lost. A structure didn't count if a molecule had come off (but for a hydride that hydrogen bonds hold), if two like added atoms had bonded, if one lay among the held atoms, or if it stood over 6 Å above the starting top. DFT calculated 16 of them and relaxed 15, with PET-MAD-S choosing the optimiser's steps. The lowest in this cell needn't be the real surface's form, nor one that it can reach.", "known_errors": "This surface's values haven't been checked against measurements. On elemental metals, r²SCAN+rVV10 overbound 14 measured adatoms by a mean 12% of their bonds (0.41 eV), and RPBE erred by 5%. Against nine measured enthalpies of reactions among main-group gases, the bare electronic energies were off by a mean 2% (0.16 eV) in r²SCAN+rVV10, 8% in RPBE, 5% in rev-vdW-DF2 and 2% in HSE06. Against four of tungsten's fluorides, which also lack spin–orbit coupling, r²SCAN+rVV10 overbound by a mean 7% (0.9 eV). Removal energies haven't been checked against measurements, and aren't etch rates. They can jump by several eV between coverages, with how well the hole heals. Of about 1,600 whose remaining atoms another calculation also reached, a fifth were over 10% lower with the rest in its lowest known form. RPBE's removal energies can be far below the others'. In one test each on Si, TiN and HfO₂, relaxing the slabs in RPBE at its own volume raised them by 1, 5 and 19% (up to 0.65 eV), which closed under a fifth of that difference. A second search, twice as hard and from another seed, ended over 0.05 eV a cell above or below the first in 3 of 78 plain overlayers, and in 33 of 76 rebuilt layers. Those 33 differed by a median 3% of the mean reaction energy (0.04 eV), and four by over 10%. On the same structures and one k-point, VASP differed from our DFT code by a mean 0.7% in both 173 reaction energies (0.01 eV) and 100 removal energies (0.03 eV).", "lowest_structure_in_r²SCAN+rVV10": "The added atoms lie on the surface, and break none of its back bonds. Still whole: 0 of the 4 HBr.", "reaction_energies_eV (negative is downhill)": [{"reaction": "HBr(g) → HBr(surface, split or whole)", "mean_from_the_starting_surface": {"r²SCAN+rVV10": -2.55, "RPBE": -1.91, "rev-vdW-DF2": -2.3, "HSE06": -2.32}, "methods_on_its_sign": "they agree", "mean_from_2_to_4_in_the_cell": {"r²SCAN+rVV10": -2.54, "RPBE": -1.9, "rev-vdW-DF2": -2.29, "HSE06": -2.3}}], "taking_off_an_atom": {"about": "The energy to take one atom of the surface into the gas, alone or with ligands from within 5 Å. PET-MAD-S ranked up to 12 unlike atoms that have enough within that reach, mostly with only their own and the nearest others, and DFT relaxed what the easiest of those left behind. That had no further search, so each value is an upper bound on its reaction's energy in this cell. A lone atom was taken from a modified site. Bonds and moves are net changes, since a like atom can drop into the hole. Only these products were tried.", "from_this_surface": [{"leaves_as": "ZnBr₂(g)", "its_unpaired_electrons_in_r²SCAN+rVV10": 0, "energy_eV": {"r²SCAN+rVV10": 4.08, "RPBE": 2.31, "rev-vdW-DF2": 3.53, "HSE06": 3.21}, "methods_on_the_sign": "they agree", "bonds_cut": {"Zn–O": 3, "Zn–Br": 3}, "net_bonds_gained_by_the_rest": {"Zn–O": 1}, "its_ligands": "It had 1 of its 2 ligands, and took 1 from other atoms.", "atoms_tried": 2, "largest_move_of_the_rest_Å": 0.78}, {"leaves_as": "H₂O(g)", "its_unpaired_electrons_in_r²SCAN+rVV10": 0, "energy_eV": {"r²SCAN+rVV10": 3.34, "RPBE": 2.2, "rev-vdW-DF2": 2.9, "HSE06": 3.0}, "methods_on_the_sign": "they agree", "bonds_cut": {"Zn–O": 3, "O–H": 2}, "its_ligands": "It had none of its 2 ligands, and took 2 from other atoms.", "atoms_tried": 3, "largest_move_of_the_rest_Å": 0.54}]}, "the_modified_layer": {"about": "All in r²SCAN+rVV10, as means over each group. For the surface's own atoms, two numbers are the values before and after the modification. Bonds are judged by distance. A back bond joins two of the starting surface's atoms, other than H and terminal groups, and counts as broken once it's 25% longer or another atom has gone into it. ICOHP (more negative for a stronger covalent bond, and not a bond energy) and the bond order ICOBI come from our DFT code's own, still provisional projection, and compare only between bonds of the same elements. Bader's charges are left out where their basins are in doubt. Löwdin's depend on the projection, and show only trends.", "added_atoms": [{"atoms": "4 Br, bonded to 2 Zn", "height_over_those_Å": 1.96, "Bader_charge_e": -0.57, "Löwdin_charge_e": -0.56, "Br–Zn": {"length_Å": 2.518, "range_Å": [2.47, 2.56], "ICOHP_eV": -1.53, "ICOBI": 0.27}}, {"atoms": "4 H, bonded to 1 O", "height_over_those_Å": 0.91, "Bader_charge_e": 0.59, "Löwdin_charge_e": 0.41, "H–O": {"length_Å": 0.969, "ICOHP_eV": -9.28, "ICOBI": 0.78}}], "lowest_and_highest_added_atom_over_the_starting_top_Å": [0.9, 1.96], "mean_distance_to_the_nearest_like_added_atom_Å": {"Br": 5.19, "H": 5.94}, "the_surface's_atoms": [{"atoms": "4 O, bonded to 1 H of the added atoms", "rise_Å": -0.01, "Bader_charge_e": [-1.24, -1.25], "change_of_Löwdin_charge_e": 0.24, "back_bonds_an_atom": {"before": 3.0, "kept": 3.0}, "kept_back_bonds": {"to": "Zn", "length_Å": [1.885, 2.042], "ICOHP_eV": [-2.56, -1.61], "ICOBI": [0.339, 0.194]}}, {"atoms": "8 Zn, bonded to 1 Br of the added atoms", "rise_Å": 0.35, "Bader_charge_e": [1.24, 1.24], "change_of_Löwdin_charge_e": -0.02, "back_bonds_an_atom": {"before": 3.0, "kept": 3.0}, "kept_back_bonds": {"to": "O", "length_Å": [1.888, 1.974], "ICOHP_eV": [-2.41, -1.96], "ICOBI": [0.328, 0.255]}}], "broken_back_bonds_in_the_cell": 0}, "levels_eV": {"about": "The edges are the highest filled and lowest empty levels on the mesh, from the vacuum over the top face. The whole slab's are often states of its untreated back, so the upper half's take only levels with a third or more of their weight above about the starting slab's middle, and can jump by 1 eV or more as a level crosses that share. They are a thin slab's, which may be surface states, and aren't the bulk's ionisation energy or electron affinity.", "edges": {"r²SCAN+rVV10": {"before": {"whole_slab": [-5.91, -4.65], "upper_half": [-5.91, -4.65]}, "after": {"whole_slab": [-6.33, -4.99], "upper_half": [-6.74, -4.99]}}, "HSE06": {"before": {"whole_slab": [-6.7, -4.17], "upper_half": [-6.7, -4.17]}, "after": {"whole_slab": [-7.21, -4.6], "upper_half": [-7.54, -4.6]}}}, "rise_of_the_vacuum_level_over_the_held_atoms'_potential": {"r²SCAN+rVV10": 0.39, "RPBE": 0.43, "rev-vdW-DF2": 0.3, "HSE06": 0.49}}, "other_structures": {"others_that_r²SCAN+rVV10_relaxed_to_within_0.01_to_0.2_eV_a_cell": 9, "some_with_other_sites_or_bonds (which needn't be the next lowest)": [{"r²SCAN+rVV10_energy_above_this_one_eV_a_cell": 0.1, "added_atoms": "4 H bonded to 1 O; 2 Br bonded to 1 Zn; 2 Br bonded to 2 Zn. Broken bonds of the surface's own: 0."}, {"r²SCAN+rVV10_energy_above_this_one_eV_a_cell": 0.6, "added_atoms": "4 H bonded to 1 O; 3 Br bonded to 2 Zn; 1 Br bonded to 1 Zn. Broken bonds of the surface's own: 1."}]}, "structure": {"about": "Relaxed in r²SCAN+rVV10, in Cartesian Å, and without its 64 deepest atoms.", "cell": [[12.903, 0.0, 0.0], [0.0, 10.392, 0.0], [0.0, 0.0, 29.0]], "added": ["Br 6.46 2.05 13.28", "Br 12.90 7.25 13.28", "Br 0.01 2.05 13.28", "Br 6.45 7.24 13.28", "H 1.44 9.97 12.22", "H 5.01 4.77 12.22", "H 7.89 9.97 12.22", "H 11.46 4.77 12.22"], "others": ["Zn 11.41 2.40 11.34", "Zn 4.96 2.40 11.34", "Zn 7.95 7.60 11.34", "Zn 1.50 7.60 11.34", "O 1.57 9.65 11.31", "O 4.88 4.46 11.31", "O 8.02 9.65 11.31", "O 11.33 4.46 11.31", "Zn 11.39 7.85 11.30", "Zn 4.94 7.85 11.30", "Zn 7.97 2.66 11.30", "Zn 1.52 2.66 11.30", "O 11.29 9.74 11.26", "O 4.84 9.74 11.26", "O 8.06 4.54 11.26", "O 1.61 4.54 11.26", "O 9.68 7.16 10.55", "O 3.23 1.96 10.55", "O 3.23 7.16 10.55", "O 9.68 1.96 10.55", "Zn 9.65 5.17 10.46", "Zn 3.26 10.37 10.46", "Zn 3.19 5.17 10.46", "Zn 9.71 10.37 10.46", "Zn 6.37 10.36 10.33", "Zn 12.82 10.35 10.33", "Zn 0.09 5.16 10.33", "Zn 6.54 5.16 10.33", "O 0.03 1.91 10.21", "O 6.48 1.91 10.21", "O 12.87 7.11 10.21", "O 6.42 7.11 10.21", "Zn 3.22 7.76 8.60", "Zn 9.67 7.76 8.60", "Zn 3.23 2.56 8.60", "Zn 9.68 2.56 8.60", "O 9.71 4.54 8.58", "O 3.20 9.74 8.58", "O 3.26 4.54 8.58", "O 9.65 9.74 8.58", "O 6.46 9.73 8.47", "O 12.90 4.53 8.47", "O 0.00 9.73 8.47", "O 6.45 4.53 8.47", "Zn 12.90 2.57 8.39", "Zn 6.45 7.77 8.39", "Zn 6.45 2.57 8.39", "Zn 0.00 7.77 8.39", "Zn 4.80 10.36 7.63", "Zn 1.65 5.16 7.63", "Zn 8.10 5.16 7.63", "Zn 11.25 10.36 7.63", "Zn 8.08 10.38 7.61", "Zn 11.28 5.19 7.61", "Zn 1.63 10.38 7.61", "Zn 4.83 5.19 7.61", "O 1.66 7.13 7.57", "O 8.11 7.13 7.57", "O 11.24 1.94 7.57", "O 4.79 1.94 7.57", "O 1.67 1.96 7.57", "O 4.79 7.15 7.57", "O 8.12 1.96 7.57", "O 11.24 7.15 7.57"]}, "run_times": ["r²SCAN+rVV10 relaxation of the starting surface in our DFT code, with other functionals' single points (128 atoms): 846 s on 16 vCPUs (AMD EPYC).", "r²SCAN+rVV10 relaxations of a gas in our DFT code, with other functionals' single points, 3 runs (2 to 3 atoms): 320 to 800 s each on 8 vCPUs (AMD EPYC).", "relaxations with the treatment undone, on the learned potential PET-MAD-S (1.6): 26 s on 16 vCPUs (AMD EPYC).", "HSE06 single points in our DFT code, from r²SCAN+rVV10's states (128 atoms): 46 s on one H200.", "basin hopping on the learned potentials PET-MAD-XS and PET-MAD-S (1.6), 2 runs (136 atoms): 1,284 to 1,837 s each on 16 vCPUs (Intel Xeon).", "r²SCAN+rVV10 relaxations of a coverage's candidates in our DFT code, with other functionals' single points (136 atoms): 3,895 s on 16 vCPUs (Intel Xeon).", "relaxations with a learned potential, and not DFT (136 atoms): 2 s on one shared H100.", "r²SCAN+rVV10 relaxations of the surfaces that products leave behind, in our DFT code, with other functionals' single points (133 atoms): 1,312 s on 16 vCPUs (AMD EPYC).", "HSE06 single points in our DFT code, from r²SCAN+rVV10's states (133 atoms): 3,410 s on 32 vCPUs (Intel Xeon)."]}